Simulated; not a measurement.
{"material": "amorphous Ti₆₅Hf₂₃Nb₁₂ oxide", "family": "optical oxide films and glasses", "design": {"base": "Ti", "second": "Nb", "second_percent": 12, "third": "Hf", "third_percent": 23, "fourth": null, "fourth_percent": 0}, "nominal_atomic_percent": {"Hf": 7.52, "Nb": 3.92, "O": 67.32, "Ti": 21.24}, "method": "The learned potential PET-MAD-S 1.6 cooled 6 melts of about 100 atoms (starting temperature 2900 to 3300 K) at 64 to 73 K/ps, with its pressure corrected to DFT's, to 45% of their starting temperature, and then to 300 K in a few ps. r²SCAN+rVV10 then relaxed each glass's atoms and volume at 0 K. Springs kept the hot anions from pairing. So fast a quench leaves more disorder than a real glass has, and the composition may really crystallise or unmix. VASP then calculated the cells in r²SCAN+rVV10 at one k-point, without spin. A cell counts as relaxed if no force is over 0.15 eV/Å. A learned potential proposes how the ions follow a strain or a field, and directions in which it slides are pinned. That can leave one cell's modulus a fifth too high. The moduli are Voigt's averages, an upper bound. Neighbours are counted within 1.32 times the cation's usual distance to its three nearest anions, and their means are over the cations. The mean bond length averages each kind of bond's median. The formation energy is from the elements' crystals and molecules, whose runs had their own cutoff and k-meshes, with no correction. The electrons' responses are plain r²SCAN's. The spectrum is of independent electrons on a finer mesh, with the empty bands raised by HSE06's shift. Tauc's line is fitted where α is 30,000 to 200,000 per cm, and no gap is given where it ends well below the cells' lowest transitions. The index is at 633 nm, from ε∞ in a finite field, with that spectrum's dispersion.", "check_against_measurements": {"summary": "Against measurements on dense films and bulk glasses of oxides and oxynitrides, this method's mean error, and its root-mean-square error in a change, were: density 1% low and 5% (45 cases); Young's modulus 18% low and 21% (29 cases); index 1% high and 3% (34 cases); dielectric constant κ 3% low and 37% (76 cases); Tauc gap 13% low and 23% (31 cases, and 1 with no value). Over amorphous materials of all sorts, they were 1% high and 2% for 50 bond lengths, and 1% high and 13% for 53 coordination numbers. No formation energy or thermal conductivity was compared.", "properties": {"density": {"bar": "met", "least_change_taken_as_resolved": "12%"}, "Young's modulus": {"bar": "missed, with an error in a change of 21% (23% among films), against a bar of 11% and 64% for predicting no change", "least_change_taken_as_resolved": "26%"}, "refractive index": {"bar": "missed, with an error in a change of 4.1% among films, against a bar of 3.5% and 19% for predicting no change", "least_change_taken_as_resolved": "7%"}, "dielectric constant κ": {"bar": "missed, with an error in a change of 37% (45% among films), against a bar of 15% and 90% for predicting no change", "least_change_taken_as_resolved": "57%"}, "Tauc gap": {"bar": "missed, with an error in a change of 23%, against a bar of 9% and 39% for predicting no change", "least_change_taken_as_resolved": "26%"}, "mean bond length": {"bar": "missed, with an error in a change of 2.7% among films, against a bar of 2% and 22% for predicting no change", "least_change_taken_as_resolved": "4%"}, "mean coordination number": {"bar": "missed, with an error in a change of 13% (15% among films), against a bar of 10% and 69% for predicting no change", "least_change_taken_as_resolved": "17%"}}}, "density_g_per_cm3": {"mean": 5.462, "standard_error": 0.063, "cells": 6}, "youngs_modulus_gpa": {"mean": 129.488, "standard_error": 4.599, "cells": 6}, "refractive_index": {"mean": 2.359, "standard_error": 0.014, "cells": 4}, "static_dielectric_constant": {"mean": 28.702, "standard_error": 1.477, "cells": 4}, "tauc_gap_ev": {"mean": 4.037, "standard_error": 0.011, "cells": 4}, "mean_coordination": {"mean": 5.974, "standard_error": 0.046, "cells": 6}, "mean_bond_length_angstrom": {"mean": 1.995, "standard_error": 0.004, "cells": 6}, "formation_energy_ev_per_atom": {"mean": -3.336, "standard_error": 0.005, "cells": 6}, "reuss_lower_bound_on_youngs_modulus_gpa": 115.842, "neighbours": {"Hf": {"O": {"number": 6.889, "median_distance_angstrom": 2.125}}, "Nb": {"O": {"number": 6.042, "median_distance_angstrom": 1.981}}, "O": {"Hf": {"number": 0.767, "median_distance_angstrom": 2.125}, "Nb": {"number": 0.359, "median_distance_angstrom": 1.981}, "Ti": {"number": 1.772, "median_distance_angstrom": 1.941}}, "Ti": {"O": {"number": 5.638, "median_distance_angstrom": 1.941}}}, "spectrum": {"note": "Near and below the gap it includes the defect states that so fast a quench leaves.", "photon_energy_ev": [3.0, 3.5, 4.0, 4.5, 5.0, 5.5, 6.0, 6.5, 7.0], "epsilon_2": [0.0, 0.0, 0.018, 0.951, 3.504, 5.652, 6.455, 6.134, 5.733]}, "notes_on_the_results": {"remarks": ["HSE06's highest filled and lowest empty levels at Γ, which may be a defect's, lie 4.08, 4.02, 4.05, 4.11 eV apart in the cells. It puts the six levels on each side of the gap 1.17 eV further apart, on average, than r²SCAN does.", "Tauc's line is fitted to the cells' mean r²SCAN spectrum of independent electrons, raised by that much, where α is 30,000 to 200,000 cm⁻¹. α first reaches 10,000 cm⁻¹ at 4.20 eV and 100,000 cm⁻¹ at 4.60 eV.", "The cells' own indices are 2.386, 2.325, 2.378, 2.346, and those cells' mean density is 5.494 g/cm³."]}, "run_times": ["melt and quench on the learned potential PET-MAD-S 1.6 (with VASP's single points, to correct its pressure), 6 runs (98 to 101 atoms): 3,527 to 4,049 s each on 4 vCPUs (Intel Xeon).", "r²SCAN+rVV10 relaxation in VASP, 6 runs (98 to 101 atoms): 466 to 4,098 s each on 16 vCPUs (AMD EPYC, Intel Xeon).", "r²SCAN response to a field in VASP, 4 runs (98 to 101 atoms): 1,059 to 1,746 s each on 16 vCPUs (AMD EPYC, Intel Xeon).", "r²SCAN+rVV10 force constants in VASP, 4 runs (98 to 101 atoms): 659 to 1,188 s each on 16 vCPUs (AMD EPYC, Intel Xeon).", "r²SCAN+rVV10 elastic constants in VASP, 6 runs (98 to 101 atoms): 1,064 to 2,760 s each on 16 vCPUs (AMD EPYC, Intel Xeon).", "HSE06 levels in VASP, 4 runs (98 to 101 atoms): 210 to 270 s each on 16 vCPUs (AMD EPYC, Intel Xeon).", "r²SCAN optical spectrum in VASP, 4 runs (98 to 101 atoms): 622 to 1,339 s each on 16 vCPUs (AMD EPYC, Intel Xeon)."]}